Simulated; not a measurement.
{"formula": "Ge3(PO4)F3", "space_group": "P1", "property": "effective masses", "method": {"name": "r²SCAN without spin–orbit coupling or phonons, as the bare bands' conductivity masses, averaged over each edge's carriers at 300 K", "program": "The DFT code and BoltzTraP2 26.3.1", "known_error": "In our tests against HSE06 with spin–orbit coupling, r²SCAN's mean masses were 8% off for the electrons of 12 semiconductors and 13% off for the holes of nine, which were mostly too light."}, "notes": ["A carrier's mass is the harmonic mean over directions.", "The distance to the next band is the least at one k-point, among the states within 0.1 eV of the edge.", "Coordinates of k are in the reciprocal axes of the conventional cell.", "The remaining notes are on the crystal's structure and ground state.", "The gap in r²SCAN is typically 20 to 30% too narrow, by our tests."], "structure": {"cell": {"a": 4.627, "b": 6.723, "c": 6.974, "alpha": 113.32, "beta": 104.54, "gamma": 102.8}, "sites": [["Ge", "1a", 0, 0, 0], ["Ge", "1a", 0.0282, 0.4004, 0.6579], ["Ge", "1a", 0.7546, 0.6844, 0.3038], ["P", "1a", 0.4542, -0.0046, 0.6108], ["O", "1a", 0.0994, 0.963, 0.5735], ["O", "1a", 0.452, 0.7864, 0.4091], ["O", "1a", 0.6095, 0.9958, 0.8335], ["O", "1a", 0.6145, 0.2248, 0.6187], ["F", "1a", 0.2047, 0.4423, 0.9386], ["F", "1a", 0.7595, 0.8798, 0.1527], ["F", "1a", 0.8923, 0.6815, 0.7875]], "relaxed_in": "r²SCAN", "starting_structure": "a calculated one from the Alexandria database"}, "values": {"electron_mass_mₑ": 1.5, "electron_masses_by_direction_mₑ": {"at 28° from c": 0.84, "at 32° from the normal to the ac plane": 1.6, "at 25° from a": 5.7}, "electron_density_of_states_mass_mₑ": 2.2, "effective_density_of_conduction_states_at_300_K_per_cm3": 8.4e+19, "conduction_bottom_at": "zone-boundary point k = (0, 0.5, 0)", "distance_to_the_next_conduction_band_eV": 0.4, "hole_mass_mₑ": 2.4, "hole_masses_by_direction_mₑ": {"at 17° from b": 1.6, "at 10° from the normal to the bc plane": 2.5, "at 35° from the normal to the ab plane": 4.9}, "hole_density_of_states_mass_mₑ": 2.5, "effective_density_of_valence_states_at_300_K_per_cm3": 9.9e+19, "valence_top_at": "Γ", "distance_to_the_next_valence_band_eV": 0.34}, "ground_state": {"method": "r²SCAN", "program": "dft", "energy_above_hull_meV_per_atom": 16, "magnetic_order": "none"}, "run_times": {"this_property": ["r²SCAN single point with band energies, 5 runs (11 atoms, 60 k-points): from 8 s (bands at 164 k-points) to 21 s (bands at 264 k-points) on 16 vCPUs (AMD EPYC), summing to 71 s.", "BoltzTraP2, band interpolation and Boltzmann transport (11 atoms, 4 bands, 696 irreducible k-points): 11 s on 4 vCPUs (AMD EPYC).", "Together these used 20 vCPU-minutes."]}}